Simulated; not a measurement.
{"formula": "ScPdZn2", "space_group": "Cmcm", "property": "electric field gradients and quadrupole couplings", "method": {"name": "r²SCAN", "program": "our DFT code", "known_error": "In our tests on 74 crystals, 83 quadrupole couplings of various elements lay typically 10% from the measured ones, and within 25% four times in five, though small ones can be far off."}, "notes": ["The gradients are for atoms at rest. Vzz is the tensor's principal value of largest size. A coupling is the size of eQVzz/h, for the isotope's tabulated quadrupole moment Q (Stone, IAEA, INDC(NDS)-0833, 2021).", "The gradient at Pd is what is left of large parts that cancel. In our repeats of gradients over 0.3 × 10²¹ V/m² that passed our other checks, our DFT code's and VASP's sizes differed by over a quarter at 3 of 36 sites of Pd and 12 of 55 of Pt."], "caution": "Some of these results are doubtful; see the notes after them.", "values": {"sites": {"Sc": {"Vzz_1e21_V_per_m2": 2.95, "asymmetry": 0.68, "Vzz_axis": "along c", "isotope": "45Sc", "quadrupole_coupling_size_MHz": 15.7, "highest_NQR_line_MHz": 3.2}, "Pd": {"Vzz_1e21_V_per_m2": 9.59, "asymmetry": 0.4, "isotope": "105Pd", "quadrupole_coupling_size_MHz": 153, "highest_NQR_line_MHz": 44.6}, "Zn": {"Vzz_1e21_V_per_m2": -2.79, "asymmetry": 0.86, "isotope": "67Zn", "quadrupole_coupling_size_MHz": 8.22, "highest_NQR_line_MHz": 2.22}}}, "structure": {"cell": {"a": 4.213, "b": 9.129, "c": 6.912}, "sites": [["Sc", "4c", 0, 0.0745, 0.25], ["Pd", "4c", 0, 0.7819, 0.25], ["Zn", "8f", 0, 0.3694, 0.0604]], "relaxed_in": "r²SCAN", "starting_structure": "a calculated one from the Alexandria database"}, "ground_state": {"method": "r²SCAN", "program": "our DFT code", "energy_above_hull_meV_per_atom": 34, "magnetic_order": "none"}, "notes_on_the_results": {"notes": ["At Pd and Zn, a coarser mesh of k-points may change the gradient by up to a quarter, or by 0.04 × 10²¹ V/m² where it is small.", "Where the asymmetry is near 1, Vzz's sign and axis say little."]}, "run_times": {"this_property": ["Our DFT code, r²SCAN single point with electric field gradients, 2 runs (8 atoms): 9 s (1,350 k-points) and 12 s (2,880 k-points) on 16 vCPUs (AMD EPYC)."]}}